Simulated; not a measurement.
{"formula": "Tl2MoO4", "space_group": "C2", "property": "elastic stiffness", "method": {"name": "r²SCAN, from the stresses under strains of about 1% with the atoms relaxed, at 0 K", "program": "dft", "known_error": "In our tests of r²SCAN on semiconductors and insulators without moments, the bulk modulus was typically 6% from the measured one (167 crystals), and the shear modulus 4%, mostly too high (57)."}, "notes": ["The constants are the independent ones, in Voigt's notation, with x along a and y in the plane of a and b.", "The first three moduli are a polycrystal's, as Hill's means of Reuss's and Voigt's bounds, and they give the sound speeds and the Debye temperature. The hydrostatic bulk modulus is a single crystal's, in the limit of zero pressure. The minimum conductivity is Cahill's estimate of what vibrations alone would carry in the same solid fully disordered, at high temperature, and isn't the crystal's.", "An elastically stable crystal can still have unstable vibrations.", "The values leave out spin–orbit coupling.", "The remaining notes are on the crystal's structure and ground state.", "In a wide-gap oxide of Ti, V, Nb, Ta, Mo or W, the gap in r²SCAN is typically 0 to 15% below the measured edge of absorption, by our tests.", "With spin–orbit coupling a gap in r²SCAN is usually too narrow, so it needn't be nearer the real one than the gap without."], "values": {"bulk_modulus_GPa": 22.6, "shear_modulus_GPa": 10.4, "young_modulus_GPa": 27.1, "poisson_ratio": 0.3, "elastically_stable": true, "elastic_constants_GPa": {"C11": 36.9, "C12": 18.7, "C13": 14.2, "C22": 37.3, "C23": 12.1, "C33": 40.9, "C44": 10.9, "C55": 10.5, "C66": 8.7, "C15": -1.3, "C25": -1.0, "C35": -3.4, "C46": -1.9}, "density_g_per_cm3": 6.91, "hydrostatic_bulk_modulus_GPa": 22.4, "bulk_modulus_bounds_GPa": [22.4, 22.8], "shear_modulus_bounds_GPa": [10.2, 10.7], "universal_anisotropy_index": 0.27, "bulk_over_shear_modulus": 2.17, "young_moduli_along_x_y_z_GPa": [25.7, 27.1, 33.8], "linear_compressibilities_along_x_y_z_per_TPa": [13.6, 15.0, 16.0], "longitudinal_sound_speed_km_per_s": 2.3, "transverse_sound_speed_km_per_s": 1.23, "mean_sound_speed_km_per_s": 1.37, "debye_temperature_K": 152, "minimum_lattice_thermal_conductivity_W_per_m_K": 0.37}, "structure": {"cell": {"a": 10.454, "b": 6.498, "c": 8.046, "beta": 91.41}, "sites": [["Tl", "2a", 0, 0, 0], ["Tl", "2b", 0, 0.0422, 0.5], ["Tl", "4c", 0.164, 0.4974, 0.8183], ["Mo", "4c", 0.1609, 0.5194, 0.3075], ["O", "4c", 0.0506, 0.726, 0.3024], ["O", "4c", 0.0841, 0.3152, 0.1973], ["O", "4c", 0.1981, 0.437, 0.5125], ["O", "4c", 0.1973, 0.0928, 0.7943]], "relaxed_in": "r²SCAN", "starting_structure": "a measured one from the Crystallography Open Database"}, "ground_state": {"method": "r²SCAN", "program": "dft", "energy_above_hull_meV_per_atom": 0, "magnetic_order": "none"}, "run_times": {"this_property": ["r²SCAN relaxation in a fixed cell for the elastic constants, 9 runs (14 atoms, 72 k-points): from 9 s (1 step) to 50 s (7 steps) on 16 vCPUs (AMD EPYC), summing to 4.2 min."]}}